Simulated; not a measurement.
{"formula": "Y6MgCo2", "space_group": "Immm", "property": "orbital make-up of the electronic states", "method": {"name": "r²SCAN, with Löwdin's projections of the states", "program": "our DFT code", "known_error": "In our tests on 61 crystals, our DFT code and VASP agreed within 0.05 eV on a centre and 1 point on a share nine times in ten, but another choice of orbitals often changes a share by 10 to 60% of itself, and typically moves a centre by 0.1 eV, or by 0.3 for an early metal's d and 0.7 for a metal's p."}, "notes": ["Our DFT code projects the states on free atoms' orbitals, made orthogonal by Löwdin's method, and our own script averages over energy, so counts and shares are approximate.", "A shell's centre is the mean energy of the middle 80% of its filled states, over all its element's atoms, and its marks are the means around their 10% and 90% points. Its count includes its share of the bonds, so a formally empty shell has one too.", "Energies are from the Fermi level, and states are counted down to −12 eV, or −17 for Y 4d. A shell may have gaps between its marks, so its centre is a mean and needn't be a level. Weight in a distant band can pull a mark far out, and the centre too.", "Densities of states are of both spins, and are converged to about 5%, except beside narrow peaks and in dips. Those at the Fermi level are averaged over about 0.1 eV, so beside a steep edge they take in its tail.", "The rest of the states lies in shells that aren't named, such as most elements' outer s, or in no orbital, as between the atoms. Most metals' empty p shells aren't projected on, so their neighbours' counts and shares take in part of that weight.", "The d shell of Y is wide enough to take in part of the neighbours' states, so its weight in the filled states and at the Fermi level can be too high.", "The remaining notes are on the crystal's structure and ground state.", "r²SCAN puts the magnetic metals Cr, Fe and Co too low in energy beside many of their compounds, so one that has been made can seem unstable, most of all where that element is among its competing phases.", "r²SCAN can give a metal moments that are too large, or that the real one lacks, and can choose the wrong order."], "structure": {"cell": {"a": 9.33, "b": 9.863, "c": 10.178}, "sites": [["Y", "8l", 0, 0.2011, 0.2365], ["Y", "8m", 0.3153, 0, 0.3243], ["Y", "8n", 0.2864, 0.182, 0], ["Mg", "2a", 0, 0, 0], ["Mg", "2c", 0.5, 0.5, 0], ["Co", "4g", 0, 0.3317, 0], ["Co", "4j", 0.5, 0, 0.1081]], "relaxed_in": "r²SCAN", "starting_structure": "a calculated one from the Alexandria database"}, "values": {"filled_shells": {"Y 4d": {"electrons_per_atom": 2.2, "centre_eV": -1.26, "lower_mark_eV": -2.8, "upper_mark_eV": -0.2}, "Co 3d": {"electrons_per_atom": 7.9, "centre_eV": -1.76, "lower_mark_eV": -2.8, "upper_mark_eV": -0.7}}, "states_at_the_fermi_level_per_eV_per_atom": 1.04, "mean_states_per_eV_per_atom_in_ranges_from_the_fermi_level": {"−1.5 to 0 eV": 1.12, "−0.3 to 0 eV": 1.06, "0 to 0.3 eV": 0.95, "0 to 1.5 eV": 1.13}, "shares_at_the_fermi_level_percent": {"Y 4d": 65, "Co 3d": 15, "the rest": 20}, "states_at_the_fermi_level_per_eV_per_atom_of_its_element": {"Y 4d": 1.02, "Co 3d": 0.7}}, "ground_state": {"method": "r²SCAN", "program": "our DFT code", "energy_above_hull_meV_per_atom": 29, "magnetic_order": "antiferromagnetic"}, "notes_on_the_results": {"notes": ["Within 1.5 eV of the Fermi level the density of states, per eV and atom and averaged over about 0.1 eV, is highest (1.67) at +1.35 eV. Within 1.5 eV of the Fermi level it is lowest (0.69) at +0.40 eV."]}, "run_times": {"this_property": ["Our DFT code, r²SCAN single point with density of states (36 atoms, 4×4×4 k-mesh, 7×7×7 k-mesh for the density of states, spin-polarised): 14 min on 16 vCPUs (AMD EPYC)."]}}